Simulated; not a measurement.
{"formula": "Ag(NO3)2", "space_group": "C2/c", "property": "altermagnetism and spin splitting", "method": {"name": "r²SCAN+rVV10", "program": "dft", "known_error": "Its classing of a given order agreed with a second analysis for all 137 antiferromagnets in our tests, so it is as sure as the calculated order and structure."}, "notes": ["These values belong to the calculated collinear order, which may well not be the real one, and another order would have others.", "The remaining notes are on the crystal's structure and ground state.", "A non-collinear magnetic order, of which none was calculated, may be lower.", "Without a U, the gap in r²SCAN+rVV10 of a compound with moments on an open d shell can be several times too narrow.", "r²SCAN+rVV10 can choose the wrong magnetic order, or give one to a crystal that really has none."], "caution": "The crystal's structure or ground state is in some doubt; see the notes after the results.", "structure": {"cell": {"a": 8.279, "b": 9.443, "c": 7.256, "beta": 120.66}, "sites": [["Ag", "4e", 0, 0.0916, 0.25], ["N", "8f", 0.2396, 0.3442, 0.2069], ["O", "8f", 0.1246, 0.0755, 0.6604], ["O", "8f", 0.1449, 0.3715, 0.0185], ["O", "8f", 0.2212, 0.237, 0.2975]], "relaxed_in": "r²SCAN+rVV10", "starting_structure": "a calculated one from the Alexandria database"}, "values": {"is_altermagnet": false, "largest_spin_moment_within_a_sphere_μB": 0.35}, "ground_state": {"method": "r²SCAN+rVV10", "program": "dft", "energy_above_hull_meV_per_atom": 52, "magnetic_order": "antiferromagnetic"}, "notes_on_the_results": {"notes": ["In the calculated order, spins are parallel out to 4.02 Å, and opposed in all of the Ag–Ag pairs at 4.89 Å and in all at 6.28 Å. The real crystal's pattern can be another.", "It isn't an altermagnet, since a translation takes one spin's atoms to the other's, which makes the two spins' bands the same at every k-point. None of the orders that were searched is one.", "The remaining notes are on the crystal's structure and ground state.", "The crystal's strongest bonds, judged by their lengths, formed layers before its relaxation, and now form a three-dimensional network.", "The crystal lies 52 meV per atom above another structure of this formula, one built by analogy with a form of PdN₂O₆, in space group P2_1/c."]}}